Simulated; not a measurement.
{"formula": "Na2(BrO3)(ClO3)", "space_group": "P2_1", "property": "refractive index and optical absorption", "method": {"name": "r²SCAN by independent particles, moved to HSE06's gap, without excitons, local fields, phonons or spin–orbit coupling", "program": "dft", "known_error": "In our tests on 54 crystals with direct gaps over 1.2 eV, it missed the refractive index measured below the gap by 3% on average, while Abbe numbers were about a quarter too high, and absorption near the edge was often only half the measured."}, "notes": ["The onsets share the error of HSE06's gap. In our tests on 19 crystals other than halides to which it gave over 6 eV, HSE06 missed the measured gap, mostly an edge of absorption, by 0.65 eV on average, and was usually too narrow.", "Coordinates of k are in the reciprocal axes of the conventional cell.", "The remaining notes are on the crystal's structure and ground state.", "The gap in r²SCAN is typically 20 to 30% too narrow, by our tests."], "caution": "Some of these results are doubtful; see the notes after them.", "values": {"refractive_index_at_long_wavelengths": 1.67, "electronic_permittivity": 2.78, "refractive_index_at_589_nm": 1.69, "refractive_index_at_589_nm_by_polarisation": {"at 45° from c": 1.68, "along b": 1.69, "at 44° from a": 1.7}, "birefringence_at_long_wavelengths": 0.022, "birefringence_at_589_nm": 0.025, "abbe_number": 44, "onset_of_direct_absorption_at_1_per_μm_eV": 6.54, "onset_above_band_gap_eV": 0.02, "onset_of_direct_absorption_at_10_per_μm_eV": 6.57, "direct_absorption_at_589_nm_per_μm": 0, "efficiency_of_an_ideal_solar_cell_0.5_μm_thick_by_direct_absorption_percent": 0.0}, "structure": {"cell": {"a": 6.621, "b": 6.606, "c": 6.619, "beta": 90.88}, "sites": [["Na", "2a", 0.0764, 0, 0.3167], ["Na", "2a", 0.4268, 0.8531, 0.8282], ["Br", "2a", 0.4018, 0.3343, 0.654], ["Cl", "2a", 0.0832, 0.5152, 0.166], ["O", "2a", 0.0017, 0.1281, 0.658], ["O", "2a", 0.0924, 0.9306, 0.95], ["O", "2a", 0.1969, 0.3385, 0.2527], ["O", "2a", 0.2823, 0.5308, 0.7529], ["O", "2a", 0.4014, 0.9367, 0.4625], ["O", "2a", 0.4969, 0.7142, 0.1491]], "relaxed_in": "r²SCAN", "starting_structure": "a calculated one from the Materials Project"}, "ground_state": {"method": "r²SCAN", "program": "dft", "energy_above_hull_meV_per_atom": 127, "magnetic_order": "none"}, "notes_on_the_results": {"notes": ["Every transition is moved up by 1.21 eV, which makes the least direct gap 6.54 eV, as in HSE06. That is also its band gap, to within 0.02 eV.", "The transition across r²SCAN's least direct gap, at the zone-boundary point k = (0, 0, 0.5), is weak: its Kane energy 2|p|²/m is 0.95 eV, as a mean over polarisations. That is summed over the 2 transitions within about 0.03 eV of the lowest. The first transition at that point whose mean Kane energy is 1 eV or more lies 0.57 eV higher. But absorption is strong just above that gap, so the transition across the least direct gap doesn't describe the edge.", "The polarisations' onsets lie close together: their spread, from where one reaches 1 per μm to where all do, is 0.02 eV.", "Up to 14 eV, the mean ε₂, smoothed by 0.1 eV, has 7 peaks, of which the lowest in energy and the most prominent are 3.0 at 7.2 eV, 4.0 at 8.7 eV, 2.1 at 10.4 eV and 3.5 at 12.8 eV.", "Spin–orbit coupling, which is left out, narrows the band gap by 0.07 eV, and may move the onsets by as much."]}, "run_times": {"this_property": ["HSE06 single point with band energies (20 atoms, 3×3×3 k-mesh, bands at 10 k-points): 44 s on 16 vCPUs (Intel Xeon).", "r²SCAN single point with independent-particle optics (20 atoms, 54 k-points, 130 bands, k·p interpolation between the k-points): 1.7 min on 4 vCPUs (Intel Xeon).", "r²SCAN single point with independent-particle optics (20 atoms, 54 k-points, 1 k-point for the optics, 39 empty bands): 45 s on 4 vCPUs (Intel Xeon).", "Together these used 22 vCPU-minutes."]}}